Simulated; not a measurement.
{"formula": "Nb6CP2", "space_group": "C2/m", "property": "orbital make-up of the electronic states", "method": {"name": "r²SCAN, with Löwdin's projections of the states", "program": "our DFT code", "known_error": "In our tests on 61 crystals, our DFT code and VASP agreed within 0.05 eV on a centre and 1 point on a share nine times in ten, but another choice of orbitals often changes a share by 10 to 60% of itself, and typically moves a centre by 0.1 eV, or by 0.3 for an early metal's d and 0.7 for a metal's p."}, "notes": ["Our DFT code projects the states on free atoms' orbitals, made orthogonal by Löwdin's method, and our own script averages over energy, so counts and shares are approximate.", "A shell's centre is the mean energy of the middle 80% of its filled states, over all its element's atoms, and its marks are the means around their 10% and 90% points. Its count includes its share of the bonds, so a formally empty shell has one too.", "Energies are from the Fermi level, and states are counted down to −17 eV. A shell may have gaps between its marks, so its centre is a mean and needn't be a level. Weight in a distant band can pull a mark far out, and the centre too.", "Densities of states are of both spins, and are converged to about 5%, except beside narrow peaks and in dips. Those at the Fermi level are averaged over about 0.1 eV, so beside a steep edge they take in its tail.", "The rest of the states lies in shells that aren't named, such as most elements' outer s, or in no orbital, as between the atoms. Most metals' empty p shells aren't projected on, so their neighbours' counts and shares take in part of that weight."], "values": {"filled_shells": {"Nb 4d": {"electrons_per_atom": 4.2, "centre_eV": -2.82, "lower_mark_eV": -6.8, "upper_mark_eV": -0.8}, "C 2p": {"electrons_per_atom": 3.2, "centre_eV": -4.51, "lower_mark_eV": -6.1, "upper_mark_eV": -2.7}, "P 3p": {"electrons_per_atom": 3.5, "centre_eV": -5.0, "lower_mark_eV": -6.5, "upper_mark_eV": -2.6}}, "states_at_the_fermi_level_per_eV_per_atom": 0.41, "mean_states_per_eV_per_atom_in_ranges_from_the_fermi_level": {"−1.5 to 0 eV": 0.51, "−0.3 to 0 eV": 0.43, "0 to 0.3 eV": 0.41, "0 to 1.5 eV": 0.65}, "shares_at_the_fermi_level_percent": {"Nb 4d": 88, "P 3p": 4, "C 2p": 2, "the rest": 6}, "states_at_the_fermi_level_per_eV_per_atom_of_its_element": {"Nb 4d": 0.54, "C 2p": 0.075, "P 3p": 0.08}}, "structure": {"cell": {"a": 10.448, "b": 3.349, "c": 7.817, "beta": 91.39}, "sites": [["Nb", "4i", 0.0476, 0, 0.7274], ["Nb", "4i", 0.3524, 0, 0.5664], ["Nb", "4i", 0.3664, 0, 0.9496], ["C", "2a", 0, 0, 0], ["P", "4i", 0.2623, 0, 0.2481]], "relaxed_in": "r²SCAN", "starting_structure": "a calculated one from the Alexandria database"}, "ground_state": {"method": "r²SCAN", "program": "our DFT code", "energy_above_hull_meV_per_atom": 14, "magnetic_order": "none"}, "notes_on_the_results": {"notes": ["Within 1.5 eV of the Fermi level the density of states, per eV and atom and averaged over about 0.1 eV, is highest (1.10) at the lower end of that range. Within 1.5 eV of the Fermi level it is lowest (0.31) at −0.80 eV."]}, "run_times": {"this_property": ["Our DFT code, r²SCAN single point with density of states (9 atoms, 605 k-points, 3,969-point k-mesh for the density of states): 29 s on 16 vCPUs (AMD EPYC)."]}}